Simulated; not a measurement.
{"formula": "Cs4B2S5", "space_group": "Cm", "property": "effective masses", "method": {"name": "r²SCAN+rVV10 without spin–orbit coupling or phonons, as the bare bands' conductivity masses, averaged over each edge's carriers at 300 K", "program": "The DFT code and BoltzTraP2 26.3.1", "known_error": "We have no test on bands as narrow as its holes', whose masses depend strongly on the functional, and whose real carriers often hop as small polarons, while in our tests the electrons' masses of 12 semiconductors were 8% off HSE06's."}, "notes": ["A carrier's mass is the harmonic mean over directions.", "The distance to the next band is the least at one k-point, among the states within 0.1 eV of the edge.", "Coordinates of k are in the reciprocal axes of the conventional cell.", "The remaining notes are on the crystal's structure and ground state.", "The gap in r²SCAN+rVV10 is typically 20 to 30% too narrow, by our tests."], "values": {"electron_mass_mₑ": 0.82, "electron_masses_by_direction_mₑ": {"along b": 0.66, "at 16° from c": 0.85, "at 16° from the normal to the bc plane": 1.0}, "electron_density_of_states_mass_mₑ": 0.8, "effective_density_of_conduction_states_at_300_K_per_cm3": 1.8e+19, "conduction_bottom_at": "zone-boundary point k = (1, 0, −0.5)", "distance_to_the_next_conduction_band_eV": 0.99, "hole_mass_mₑ": 3.2, "hole_masses_by_direction_mₑ": {"along b": 1.8, "at 16° from the normal to the bc plane": 4.7, "at 16° from c": 6.3}, "hole_density_of_states_mass_mₑ": 4.6, "effective_density_of_valence_states_at_300_K_per_cm3": 2.5e+20, "valence_top_at": "near k = (0.19, 0, 0.23)", "distance_to_the_next_valence_band_eV": 0.43}, "structure": {"cell": {"a": 11.63, "b": 7.331, "c": 8.706, "beta": 96.03}, "sites": [["Cs", "2a", 0, 0, 0], ["Cs", "2a", 0.1883, 0, 0.5085], ["Cs", "2a", 0.4587, 0, 0.3027], ["Cs", "2a", 0.6527, 0, 0.8092], ["B", "2a", 0.7684, 0, 0.2327], ["B", "2a", 0.9041, 0, 0.5675], ["S", "2a", 0.9178, 0, 0.3501], ["S", "4b", 0.2097, 0.2823, 0.1734], ["S", "4b", 0.4072, 0.2809, 0.6603]], "relaxed_in": "r²SCAN+rVV10", "starting_structure": "a calculated one from the Alexandria database"}, "ground_state": {"method": "r²SCAN+rVV10", "program": "dft", "energy_above_hull_meV_per_atom": 59, "magnetic_order": "none"}, "run_times": {"this_property": ["r²SCAN+rVV10 single point with band energies, 5 runs (11 atoms, 36 k-points): from 8 s (bands at 46 k-points) to 29 s (bands at 320 k-points) on 16 vCPUs (Intel Xeon), summing to 1.8 min.", "r²SCAN+rVV10 single point with band energies (11 atoms, 36 k-points, bands at 1 k-point): 14 s on 4 vCPUs (Intel Xeon).", "BoltzTraP2, band interpolation and Boltzmann transport (11 atoms, 2 bands, 467 irreducible k-points): 4 s on 4 vCPUs (AMD EPYC).", "Together these used 31 vCPU-minutes."]}}